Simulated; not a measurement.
{"formula": "Ti4O5", "space_group": "I4/m", "property": "surface energy and work function", "of": {"face": "(0 0 1)", "termination": "Ti4O5, with Ti4O5 at 2.07 Å beneath it as cut"}, "method": {"name": "r²SCAN on a slab", "program": "dft", "known_error": "In our r²SCAN tests, work functions were 0.2 eV too low on average and up to 0.7 (37 faces of 16 crystals), and five elements' mean surface energies within 21% of measurement; compounds' are untested."}, "notes": ["The surface stress is rough: in our test on one face of a metal, it went from 0.8 to 1.9 N/m with the mesh and the thickness.", "The cut breaks 18.4 Ti–O (2.08 Å) bonds per nm², for the two new faces together.", "The slab's atoms weren't shaken in DFT, so any distortion that orders the orbitals at the face may have been missed. In our tests with a U on six faces whose ions have a choice of orbitals, shaking lowered two surface energies, by 12 and 23%.", "The slab is bare and stoichiometric. A learned potential (PET-OMat) chose its cut and starting positions, from which r²SCAN relaxed it. A reconstruction may have been missed, and no other thickness was tried."], "caution": "Some of these results are doubtful; see the notes after them.", "values": {"surface_energy_J_per_m2": 1.1, "work_function_eV": 2.01, "tensile_surface_stress_averaged_over_directions_N_per_m": 3.1, "outer_atoms_move_out_from_slab_middle_A": {"Ti": -0.15, "O": 0.1}}, "structure": {"cell": {"a": 6.597, "c": 4.142}, "sites": [["Ti", "8h", 0.1083, 0.2835, 0], ["O", "2a", 0, 0, 0], ["O", "8h", 0.1898, 0.5917, 0]], "relaxed_in": "r²SCAN", "starting_structure": "a calculated one from the Materials Project", "slab": {"atoms": 45, "thickness_A": 10.4, "surface_cell": {"a": 6.6, "b": 6.6, "gamma": 90.0}}}, "ground_state": {"method": "r²SCAN", "program": "dft", "energy_above_hull_meV_per_atom": 56, "magnetic_order": "none"}, "notes_on_the_results": {"notes": ["In r²SCAN+U (U = 1.4 eV on Ti) the crystal has a gap of 0.57 eV. Here it's relaxed and cut without the U, since our slabs can't be started from the orbitals that it fills with one. The slab's d or f electrons may still have settled in other orbitals than the crystal's, which isn't checked directly."]}, "run_times": {"this_property": ["The learned potential PET-OMat, first guess at the structure, which DFT may not use (9 atoms): 9 s on 4 vCPUs (AMD EPYC).", "The learned potential PET-OMat, screening and relaxations of candidate slabs, 3 runs (at most 112 atoms): from 51 s (1 face) to 3.3 min (14 faces) on 16 vCPUs (AMD EPYC), summing to 5.0 min.", "r²SCAN relaxation in a fixed cell, 3 runs (cell with vacuum): from 82 s (45 atoms, 36 k-points, 6 steps) to 3.4 min (27 atoms, 81 k-points, 8 steps) on 16 vCPUs, summing to 6.8 min.", "r²SCAN single point, 6 runs: from 8 s (9 atoms, 14×14×14 k-mesh) to 45 s (9 atoms, 2,592 k-points) on 16 vCPUs, summing to 3.0 min.", "Together these used 4.0 vCPU-hours.", "These runs were for 3 cuts of its faces together."]}}